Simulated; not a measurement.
{"formula": "La3CuAg2In3", "space_group": "P-62m", "property": "electric field gradients and quadrupole couplings", "method": {"name": "r²SCAN", "program": "dft", "known_error": "In our tests on 74 crystals, 83 quadrupole couplings of various elements lay typically 10% from the measured ones, and within 25% four times in five, though small ones can be far off."}, "notes": ["The gradients are for atoms at rest. Vzz is the tensor's principal value of largest size. A coupling is the size of eQVzz/h, for the isotope's tabulated quadrupole moment Q (Stone, IAEA, INDC(NDS)-0833, 2021).", "Spin–orbit coupling is left out, which can move the gradients at and beside In. In our tests it moved some heavy elements' by next to nothing, and Bi's in Bi₂Se₃ by over half."], "caution": "Some of these results are doubtful; see the notes after them.", "structure": {"cell": {"a": 7.774, "c": 4.326}, "sites": [["La", "3f", 0.4074, 0, 0], ["Cu", "1a", 0, 0, 0], ["Ag", "2d", "1/3", "2/3", 0.5], ["In", "3g", 0.7653, 0, 0.5]], "relaxed_in": "r²SCAN", "starting_structure": "a calculated one from the Open Quantum Materials Database"}, "values": {"sites": {"La": {"Vzz_1e21_V_per_m2": 1.97, "asymmetry": 0.98, "isotope": "139La", "quadrupole_coupling_size_MHz": 9.82, "highest_NQR_line_MHz": 1.89}, "Cu": {"Vzz_1e21_V_per_m2": -0.99, "asymmetry": 0.0, "Vzz_axis": "along c", "isotope": "63Cu", "quadrupole_coupling_size_MHz": 5.28, "highest_NQR_line_MHz": 2.64}, "Ag": {"Vzz_1e21_V_per_m2": 8.95, "asymmetry": 0.0}, "In": {"Vzz_1e21_V_per_m2": 6.68, "asymmetry": 0.26, "isotope": "115In", "quadrupole_coupling_size_MHz": 125, "highest_NQR_line_MHz": 20.7}}}, "ground_state": {"method": "r²SCAN", "program": "dft", "energy_above_hull_meV_per_atom": 15, "magnetic_order": "none"}, "notes_on_the_results": {"notes": ["By Löwdin's projections, Cu's d orbitals hold 9.71 electrons, and dxy + dx²−y² − (dxz + dyz)/2 − dz² is +0.02, with z along the axis of Vzz. These counts move charge from anions to cations, so they compare only between sites with like neighbours, and to about 0.03 electron. A positive imbalance makes Vzz more positive, but uneven p orbitals, which aren't counted, often outweigh it.", "At La, Ag and In, a coarser mesh of k-points may change the gradient by up to a quarter, or by 0.04 × 10²¹ V/m² where it is small.", "Where the asymmetry is near 1, Vzz's sign and axis say little."]}, "run_times": {"this_property": ["r²SCAN single point with electric field gradients (9 atoms, 2,299 k-points): 32 s on 16 vCPUs (AMD EPYC).", "r²SCAN single point with electric field gradients (9 atoms, 960 k-points): 55 s on 4 vCPUs (AMD EPYC).", "r²SCAN single point (9 atoms, 588 k-points, spin-polarised): 82 s on 16 vCPUs (AMD EPYC).", "Together these used 34 vCPU-minutes."]}}